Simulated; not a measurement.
{"formula": "As2TeSe2", "space_group": "R3m", "property": "Seebeck coefficient against doping and temperature", "of": {"carriers": "electrons"}, "method": {"name": "Boltzmann equation at a constant relaxation time, on r²SCAN's bands with spin–orbit coupling and without rVV10", "program": "The DFT code and BoltzTraP2 26.3.1", "known_error": "In our tests on 18 doped crystals with gaps under 1 eV in r²SCAN, it missed 76 measured coefficients by 24 μV/K in the median, and nine in ten by under 100. Our checks add no k-points between the lines that a note describes, so a value can occasionally be off by several times what they show, above all where many bands cross near an edge, as in a supercell."}, "notes": ["The undoped values hang on the gap, and the coefficient above all on the assumption that electrons and holes have the same relaxation time. At 300 K they hold only for a perfect crystal, since a real one's defects can outnumber so few carriers.", "Each mass is that of one parabolic band with as many electrons and the same conductivity or Seebeck coefficient. Those are of the electrons alone, and count the undoped crystal's own among them.", "The values without an axis are for grains of all orientations side by side.", "While one sign of carrier conducts, the coefficient depends on how the relaxation time changes with energy, and not on its length. The second set of values has scattering in proportion to the density of states, which in doped crystals missed measurements by more, nearly always falling short, and sometimes had the wrong sign.", "Doping only moves the Fermi level in the static crystal's bands, which is crude at 10²¹ per cm³. Phonon drag and polarons are left out, and whether the crystal can be so doped or so heated isn't calculated.", "The remaining notes are on the crystal's structure and ground state.", "Without spin–orbit coupling, a narrow gap in r²SCAN+rVV10 of a compound of Sb, Te, Hg or Tl can be too wide as well as too narrow.", "With spin–orbit coupling a gap in r²SCAN+rVV10 is usually too narrow, so it needn't be nearer the real one than the gap without."], "caution": "Some of these results are doubtful; see the notes after them.", "structure": {"cell": {"a": 3.866, "c": 28.67}, "sites": [["As", "3a", 0, 0, 0], ["As", "3a", 0, 0, 0.214], ["Te", "3a", 0, 0, 0.3909], ["Se", "3a", 0, 0, 0.6059], ["Se", "3a", 0, 0, 0.8313]], "relaxed_in": "r²SCAN+rVV10", "starting_structure": "a calculated one from the Alexandria database"}, "values": {"net_doping_per_cm3": [1e+18, 1e+19, 1e+20, 1e+21], "seebeck_coefficient_microvolt_per_K": {"300 K": [-365, -210, -98, -50], "600 K": [-417, -338, -175, -90], "900 K": [-116, -301, -243, -125]}, "seebeck_coefficient_with_scattering_by_density_of_states_microvolt_per_K": {"300 K": [-260, -86, -37, -15], "600 K": [-363, -199, -74, -19], "900 K": [-259, -249, -120, -30]}, "seebeck_coefficient_by_axis_microvolt_per_K": {"a": {"300 K": [-367, -211, -98, -46], "600 K": [-439, -337, -173, -84], "900 K": [-160, -316, -238, -117]}, "c": {"300 K": [-352, -204, -94, -73], "600 K": [-243, -340, -190, -128], "900 K": [106, -199, -284, -172]}}, "conductivity_over_relaxation_time_1e18_per_ohm_m_s": {"300 K": [0.12, 1.2, 11, 72], "600 K": [0.13, 1.0, 9.5, 71], "900 K": [0.79, 1.2, 8.5, 68]}, "conductivity_over_relaxation_time_by_axis_1e18_per_ohm_m_s": {"a": {"300 K": [0.16, 1.6, 15, 94], "600 K": [0.17, 1.4, 13, 92], "900 K": [0.98, 1.6, 11, 87]}, "c": {"300 K": [0.036, 0.34, 3.0, 29], "600 K": [0.045, 0.3, 2.8, 30], "900 K": [0.39, 0.46, 2.8, 32]}}, "undoped_seebeck_coefficient_microvolt_per_K": {"300 K": -113, "600 K": -91, "900 K": -78}, "undoped_seebeck_coefficient_with_scattering_by_density_of_states_microvolt_per_K": {"300 K": -775, "600 K": -383, "900 K": -254}, "undoped_seebeck_coefficient_by_axis_microvolt_per_K": {"a": {"300 K": -282, "600 K": -173, "900 K": -125}, "c": {"300 K": 527, "600 K": 278, "900 K": 146}}, "undoped_conductivity_over_relaxation_time_1e18_per_ohm_m_s": {"300 K": 0.00015, "600 K": 0.071, "900 K": 0.77}, "undoped_conductivity_over_relaxation_time_by_axis_1e18_per_ohm_m_s": {"a": {"300 K": 0.00018, "600 K": 0.087, "900 K": 0.95}, "c": {"300 K": 9.3e-05, "600 K": 0.039, "900 K": 0.4}}, "undoped_carriers_of_each_sign_per_cm3": {"300 K": 750000000000000.0, "600 K": 4.2e+17, "900 K": 5.3e+18}, "fermi_level_above_the_conduction_band_bottom_eV": {"300 K": [-0.03, 0.04, 0.15, 0.4], "600 K": [-0.14, -0.03, 0.12, 0.38], "900 K": [-0.17, -0.11, 0.07, 0.35]}, "conductivity_mass_in_electron_masses": {"300 K": [0.24, 0.24, 0.26, 0.39], "600 K": [0.27, 0.27, 0.3, 0.39], "900 K": [0.31, 0.31, 0.33, 0.41]}, "seebeck_mass_in_electron_masses": {"300 K": [0.37, 0.49, 0.76, 1.7], "600 K": [0.66, 0.7, 0.83, 1.6], "900 K": [0.9, 0.91, 1.0, 1.6]}, "highest_power_factor_over_relaxation_time_1e10_W_per_m_K2_s": {"300 K": 18, "600 K": 58, "900 K": 110}, "doping_at_that_power_factor_per_cm3": {"300 K": 1e+21, "600 K": 1e+21, "900 K": 1e+21}, "seebeck_coefficient_at_that_power_factor_microvolt_per_K": {"300 K": -50, "600 K": -90, "900 K": -125}, "with_a_coefficient_of_at_least_100_microvolt_per_K": {"highest_power_factor_over_relaxation_time_1e10_W_per_m_K2_s": {"300 K": 11, "600 K": 46}, "doping_at_that_power_factor_per_cm3": {"300 K": 7e+19, "600 K": 6e+20}, "seebeck_coefficient_at_that_power_factor_microvolt_per_K": {"300 K": -117, "600 K": -101}}, "gap_of_these_bands_eV": 0.5}, "ground_state": {"method": "r²SCAN+rVV10", "program": "dft", "energy_above_hull_meV_per_atom": 21, "magnetic_order": "none"}, "notes_on_the_results": {"notes": ["The undoped crystal's own electrons and holes change the coefficient by 10 μV/K or more up to 10¹⁸ per cm³ at 600 K and up to 10¹⁹ at 900 K, and the second set's often at heavier doping and lower temperature too. Those values hang on the gap, and on giving electrons and holes the same relaxation time. r²SCAN usually makes a gap too narrow. HSE06 gives these bands a gap of 0.69 eV.", "The bands have a gap of 0.50 eV, against a gap of 0.66 eV without spin–orbit coupling.", "Within 0.3 eV of their bottom, the conduction bands have minima at a point near k = (0, 0.01, 0.05) (one valley, in one spin–orbit branch), at a point near k = (0, 0.09, 1.05) (6 valleys, 0.08 eV higher), at a point near k = (0.11, 0.11, 0) (6 valleys, in one spin–orbit branch, 0.23 eV higher) and at a point near k = (0.12, 0.12, 0) (6 valleys, in one spin–orbit branch, 0.28 eV higher). Here k is in the reciprocal axes of the conventional cell. Valleys with a barrier of under 15 meV between them count as one. Where the coupling parts the spins, a valley that is named for a point may lie beside it. Where two bands cross, the interpolation can make the crossing look like a valley.", "The sums count the calculated bands' states within 1.2 eV of the band edges, with BoltzTraP2's limit on the Fermi function's argument (fd._FD_XMAX) set to 60. For the second set, our script finds the mean squared velocity at each energy in bins of 0.005 meV, on up to eight randomly shifted k-meshes.", "BoltzTraP2 interpolated the bands from 1,388 k-points that symmetry leaves distinct, and misses further points near the edges by about 2 meV. The crystal's lattice planes lie up to 9.6 Å apart, so each k-point near a band edge was put on a line of 12 across the zone, at right angles to those planes. As a check, the sums were repeated with lines of half as many, and with a Fourier series that is smoother from one line to the next, each time with other random shifts. That changes the given tables of Seebeck coefficients and conductivities by 5% or less, with a coefficient's size taken as at least 86 μV/K and at most 500.", "The highest power factor is sought among the dopings of 10¹⁷ to 10²¹ per cm³ that give the coefficient the carriers' own sign, and leave the Fermi level within 0.5 eV of the gap. At 300, 600 and 900 K it is still rising at one of those limits. At 300 and 600 K its coefficient is under 100 μV/K in size, so the carriers' own conduction of heat would leave a poor thermoelectric."]}, "run_times": {"this_property": ["r²SCAN single point, 2 runs (5 atoms): 7 s (100 k-points) and 11 s (432 k-points) on 4 vCPUs (AMD EPYC).", "r²SCAN single point with band energies, 3 runs (5 atoms, 242 k-points): from 8 s (bands at 12 k-points) to 17 s (bands at 105 k-points) on 4 vCPUs (AMD EPYC), summing to 35 s.", "r²SCAN+SOC single point with band energies, 4 runs (5 atoms, 169 k-points): from 11 s (bands at 49 k-points) to 29 s (bands at 264 k-points) on 16 vCPUs (AMD EPYC), summing to 72 s.", "r²SCAN+SOC single point with band energies, 4 runs (5 atoms, 169 k-points): from 1.8 min to 2.9 min (both of those: bands at 223 k-points) on 4 vCPUs (Intel Xeon), summing to 9.1 min.", "BoltzTraP2, band interpolation and Boltzmann transport, 3 runs (5 atoms, 12 bands): from 42 s to 1.9 min (both of those: 1,388 irreducible k-points) on 4 vCPUs (AMD EPYC), summing to 3.9 min.", "BoltzTraP2, band interpolation and search for valleys (5 atoms, 12 bands, 503 irreducible k-points): 34 s on 4 vCPUs (AMD EPYC).", "Together these used 77 vCPU-minutes."]}}